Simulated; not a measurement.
{"what": "Modifying a surface, as before an etch: O replaced by 2 F, on fluorinated monoclinic ZrO₂(001), with 7.5 bridging F per nm²", "coverage": "1 exchange in the cell, which is 0.9 per nm², or 1/4 for each (1×1) cell of the unreconstructed face", "series": "The coverage changes, through 1, 2, 3, 4 and 6 in the cell.", "method": "Plane-wave PAW DFT in our DFT code, with a smooth cutoff centred on 570 eV, a Γ-centred 2×2 mesh, a dipole correction, and Gaussian smearing of 0.02 eV, extrapolated to zero. Slabs and gases were relaxed in r²SCAN+rVV10. RPBE, rev-vdW-DF2 and HSE06 are single points on the r²SCAN+rVV10 structures and lattice, and of those only rev-vdW-DF2 has dispersion. The cell keeps the untreated lattice, so a modified layer can be strained. Energies have no zero-point, thermal or spin–orbit terms, and none is a barrier. Each slab's energy had a search for lower electronic states, spin-polarised ones included (a lighter one in HSE06). Each gas is the lowest of a few shapes, in each functional's own lowest spin, which needn't be the measured ground state.", "starting_surface": "Zr₃₂F₁₆O₅₆, over 107.3 Å². The slab was cut from the bulk crystal, with 4 trilayers, of which the lowest is held. Water was split on it, at places that were sought with the learned potential PET-MAD and ranked in r²SCAN+rVV10, and each OH was then replaced by F. Its back has the same ending, which is held too.", "search": "Basin hopping with short anneals, on the learned potentials PET-MAD-XS and PET-MAD-S (1.6), which have no spin, tried 5,627 structures, with the added atoms on the surface, in its bonds and beneath it. The surface's own atoms could move, but none was added or lost beyond the exchange, which fixes only the net composition. A structure didn't count if a molecule had come off, if two like added atoms had bonded, if one lay among the held atoms, or if it stood over 6 Å above the starting top. DFT calculated 16 of them and relaxed 11, with PET-MAD-S choosing the optimiser's steps. The lowest in this cell needn't be the real surface's form, nor one that it can reach.", "known_errors": "This surface's values haven't been checked against measurements. On elemental metals, r²SCAN+rVV10 overbound 14 measured adatoms by a mean 12% of their bonds (0.41 eV), and RPBE erred by 5%. Against nine measured enthalpies of reactions among main-group gases, the bare electronic energies were off by a mean 2% (0.16 eV) in r²SCAN+rVV10, 8% in RPBE, 5% in rev-vdW-DF2 and 2% in HSE06. Against four of tungsten's fluorides, which also lack spin–orbit coupling, r²SCAN+rVV10 overbound by a mean 7% (0.9 eV). Removal energies haven't been checked against measurements, and aren't etch rates. They can jump by several eV between coverages, with how well the hole heals. Of about 1,600 whose remaining atoms another calculation also reached, a fifth were over 10% lower with the rest in its lowest known form. RPBE's removal energies can be far below the others'. In one test each on Si, TiN and HfO₂, relaxing the slabs in RPBE at its own volume raised them by 1, 5 and 19% (up to 0.65 eV), which closed under a fifth of that difference. A second search, twice as hard and from another seed, ended over 0.05 eV a cell above or below the first in 3 of 78 plain overlayers, and in 33 of 76 rebuilt layers. Those 33 differed by a median 3% of the mean reaction energy (0.04 eV), and four by over 10%. On the same structures and one k-point, VASP differed from our DFT code by a mean 0.7% in both 173 reaction energies (0.01 eV) and 100 removal energies (0.03 eV). Lower structures can still have been missed. A rebuilt layer's shift of levels depends on the structure that its search ended in, which all the methods share. In 76 such layers a second search moved it by a mean 22% (0.24 eV) in r²SCAN+rVV10, and by up to 2 eV, with a change of sign. It moved 78 plain overlayers' shifts by a mean 4%, and seven of those by 0.05 to 0.5 eV.", "lowest_structure_in_r²SCAN+rVV10": "Back bonds broken in the cell, besides those of the atoms that were exchanged: 2 (1 of them to the starting surface's bridging OH, NHₓ or F). Added atoms that lie beneath a neighbour: 0. New bonds among the surface's own atoms: 1 Zr–F and 1 Zr–O.", "reaction_energies_eV (negative is downhill)": [{"reaction": "O(surface) + 2 HF(g) → 2 F(surface) + H₂O(g)", "mean_from_the_starting_surface": {"r²SCAN+rVV10": -1.88, "RPBE": -1.27, "rev-vdW-DF2": -1.63, "HSE06": -1.6}, "methods_on_its_sign": "they agree"}, {"reaction": "O(surface) + F₂(g) → 2 F(surface) + 1/2 O₂(g)", "mean_from_the_starting_surface": {"r²SCAN+rVV10": -5.02, "RPBE": -4.3, "rev-vdW-DF2": -4.63, "HSE06": -4.8}, "methods_on_its_sign": "they agree"}], "taking_off_an_atom": {"about": "The energy to take one atom of the surface into the gas, alone or with ligands from within 5 Å. PET-MAD-S ranked up to 12 unlike atoms that have enough within that reach, mostly with only their own and the nearest others, and DFT relaxed what the easiest of those left behind. That had no further search, so each value is an upper bound on its reaction's energy in this cell. A lone atom was taken from a modified site. Bonds and moves are net changes, since a like atom can drop into the hole. Only these products were tried.", "from_this_surface": [{"leaves_as": "ZrF₄(g)", "its_unpaired_electrons_in_r²SCAN+rVV10": 0, "energy_eV": {"r²SCAN+rVV10": 5.08, "RPBE": 2.13, "rev-vdW-DF2": 4.19, "HSE06": 3.79}, "methods_on_the_sign": "they agree", "bonds_cut": {"Zr–O": 3, "Zr–F": 3}, "its_ligands": "It had 4 of its 4 ligands already.", "atoms_tried": 8, "largest_move_of_the_rest_Å": 0.61}]}, "the_modified_layer": {"about": "All in r²SCAN+rVV10, as means over each group. For the surface's own atoms, two numbers are the values before and after the modification. Bonds are judged by distance. A back bond joins two of the starting surface's atoms, other than H and terminal groups, and counts as broken once it's 25% longer or another atom has gone into it. ICOHP (more negative for a stronger covalent bond, and not a bond energy) and the bond order ICOBI come from our DFT code's own, still provisional projection, and compare only between bonds of the same elements. Bader's charges are left out where their basins are in doubt. Löwdin's depend on the projection, and show only trends.", "added_atoms": [{"atoms": "1 F, bonded to 1 Zr", "height_over_those_Å": 1.69, "Bader_charge_e": -0.68, "Löwdin_charge_e": -0.42, "F–Zr": {"length_Å": 1.905, "ICOHP_eV": -6.79, "ICOBI": 0.87}}, {"atoms": "1 F, bonded to 2 Zr", "height_over_those_Å": 1.17, "Bader_charge_e": -0.76, "Löwdin_charge_e": -0.46, "F–Zr": {"length_Å": 2.119, "ICOHP_eV": -3.73, "ICOBI": 0.4}}], "lowest_and_highest_added_atom_over_the_starting_top_Å": [-0.17, 0.75], "mean_distance_to_the_nearest_like_added_atom_Å": {"F": 5.72}, "the_surface's_atoms": [{"atoms": "3 Zr, bonded to 1 F of the added atoms", "rise_Å": 0.01, "Bader_charge_e": [2.7, 2.76], "change_of_Löwdin_charge_e": 0.06, "back_bonds_an_atom": {"before": 6.3, "kept": 5.0, "broken": 0.7, "lost_in_the_exchange": 0.7, "new": {"F": 0.3, "O": 0.3}}, "kept_back_bonds": {"to": "F, O", "length_Å": [2.143, 2.139], "ICOHP_eV": [-3.94, -4.01], "ICOBI": [0.488, 0.497]}}], "broken_back_bonds_in_the_cell": 2}, "levels_eV": {"about": "The edges are the highest filled and lowest empty levels on the mesh, from the vacuum over the top face. The whole slab's are often states of its untreated back, so the upper half's take only levels with a third or more of their weight above about the starting slab's middle, and can jump by 1 eV or more as a level crosses that share. They are a thin slab's, which may be surface states, and aren't the bulk's ionisation energy or electron affinity.", "edges": {"r²SCAN+rVV10": {"before": {"whole_slab": [-8.14, -3.7], "upper_half": [-8.15, -3.7]}, "after": {"whole_slab": [-8.43, -4.01], "upper_half": [-8.57, -4.01]}}, "HSE06": {"before": {"whole_slab": [-8.92, -3.36], "upper_half": [-8.93, -3.36]}, "after": {"whole_slab": [-9.22, -3.69], "upper_half": [-9.3, -3.69]}}}, "rise_of_the_vacuum_level_over_the_held_atoms'_potential": {"r²SCAN+rVV10": 0.29, "RPBE": 0.28, "rev-vdW-DF2": 0.27, "HSE06": 0.31}}, "other_structures": {"others_that_r²SCAN+rVV10_relaxed_to_within_0.01_to_0.2_eV_a_cell": 3, "some_with_other_sites_or_bonds (which needn't be the next lowest)": [{"r²SCAN+rVV10_energy_above_this_one_eV_a_cell": 0.07, "added_atoms": "1 F bonded to 1 Zr; 1 F bonded to 2 Zr. Broken bonds of the surface's own: 0."}]}, "structure": {"about": "Relaxed in r²SCAN+rVV10, in Cartesian Å, and without its 64 deepest atoms.", "cell": [[10.255, 0.0, 0.0], [0.0, 10.464, 0.0], [0.0, 0.0, 30.0]], "added": ["F 4.54 0.85 13.23", "F 7.75 6.66 12.30"], "others": ["F 2.69 9.30 12.50", "F 7.85 4.11 12.46", "F 2.92 3.87 12.41", "F 7.86 9.18 12.38", "F 2.17 1.39 12.26", "O 2.57 6.66 12.25", "O 7.71 1.46 12.24", "F 0.28 9.49 11.83", "F 5.45 4.27 11.82", "O 0.38 4.31 11.78", "F 5.44 9.40 11.67", "Zr 3.85 0.31 11.54", "Zr 3.77 5.48 11.33", "Zr 9.07 5.35 11.31", "Zr 8.90 0.27 11.30", "Zr 6.82 2.79 11.09", "Zr 1.72 8.04 11.09", "Zr 1.56 2.94 11.01", "Zr 6.83 8.02 10.95", "O 10.24 6.94 10.73", "O 5.19 6.84 10.71", "O 5.14 1.68 10.69", "O 10.24 1.65 10.64", "O 3.25 9.19 10.03", "O 8.36 3.94 9.98", "O 3.16 4.00 9.94", "O 8.33 9.21 9.93", "O 2.79 1.30 9.77", "O 7.90 6.52 9.72", "O 2.77 6.54 9.70", "O 7.86 1.29 9.68", "O 0.86 8.83 9.19", "O 5.97 3.61 9.19", "O 6.01 8.78 9.15", "O 0.83 3.59 9.12", "Zr 4.33 2.40 8.80", "Zr 9.50 7.66 8.78", "Zr 4.32 7.66 8.77", "Zr 9.45 2.39 8.73"]}, "beyond_DFT": {"method": "The RPA is exact exchange and the random-phase approximation's correlation on PBEsol's orbitals, in our DFT code, as single points without spin on the r²SCAN+rVV10 structures, and rSE adds renormalised single excitations. The slabs have one shifted k-point, or 2×2 where that needed a large correction, and 10 Å or more of vacuum, and the response a cutoff of 200 eV, with our DFT code's own corrections for the mesh and that cutoff. A 2×2 mesh moved three such energies by at most 2%, and six with large corrections by 1 to 22% (about 0.02 eV at most). 400 eV moved three on Si(100) by about 1%. These values haven't been checked against measurements.", "k_mesh": "1×1", "reaction": "O(surface) + 2 HF(g) → 2 F(surface) + H₂O(g)", "mean_from_the_starting_surface_eV": {"RPA": -1.59, "RPA+rSE": -1.95}, "doubts": ["rSE may overbind on a metal with an empty d shell: against 13 measured adsorptions on TiO₂ it did so by a mean 29% (0.23 eV), where the plain RPA erred by 8%."]}, "run_times": ["r²SCAN+rVV10 relaxation of the starting surface in our DFT code, with other functionals' single points (104 atoms): 1,384 s on 16 vCPUs (Intel Xeon).", "r²SCAN+rVV10 relaxations of a gas in our DFT code, with other functionals' single points, 5 runs (2 to 5 atoms): 143 to 1,851 s each on 8 vCPUs (AMD EPYC, Intel Xeon).", "relaxations with the treatment undone, on the learned potential PET-MAD-S (1.6): 255 s on 16 vCPUs (AMD EPYC).", "HSE06 single points in our DFT code, from r²SCAN+rVV10's states (104 atoms): 1,161 s on 32 vCPUs (AMD EPYC 9755).", "basin hopping on the learned potentials PET-MAD-XS and PET-MAD-S (1.6), 2 runs (105 atoms): 1,132 to 1,173 s each on 16 vCPUs (Intel Xeon).", "r²SCAN+rVV10 relaxations of a coverage's candidates in our DFT code, with other functionals' single points (105 atoms): 4,264 s on 16 vCPUs (Intel Xeon).", "r²SCAN+rVV10 relaxations of the surfaces that products leave behind, in our DFT code, with other functionals' single points (100 atoms): 814 s on 16 vCPUs (Intel Xeon).", "HSE06 single points in our DFT code, from r²SCAN+rVV10's states (105 atoms): 68 s on one H100.", "the RPA on PBEsol's orbitals, in our DFT code, 3 runs (3 to 105 atoms): 14 to 44 s each on one H100.", "the RPA on PBEsol's orbitals, in our DFT code (2 atoms): 10 s on one H200."]}